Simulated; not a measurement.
{"property": "the formation energy and dipole of a step, from a vicinal face", "crystal": "TiN, in the rock salt structure", "terrace": "Ti-ended (111)", "step": "the open step along [11-2]", "vicinal_face": "(7 11 9)", "PBEsol_sizes_ang": {"terraces' width": 13.4, "step's period": 5.16, "step's height": 2.43}, "series": ["The open step along [11-2] on Ti-ended TiN(111), by the terraces' width", "The open step along [11-2] between metal-ended (111) terraces, on the (7 11 9) faces of rock salt crystals, by the crystal"], "method": "Plane-wave PAW DFT in VASP 6.6.1, in r²SCAN+rVV10, PBEsol, RPBE and LDA, with the datasets N and Ti_pv (made for PBE), a cutoff of 500 eV and 0.3 eV of first-order Methfessel–Paxton smearing, from which the energies are extrapolated to none. In rVV10, b is 11.95. PBEsol relaxed the atoms, keeping their symmetry, until no force passed 0.005 eV/Å, with rough real-space projectors and 12 k-points in the whole zone. Each method's energy is a single point on that structure, stretched to the method's own bulk lattice, on 56 k-points in PBEsol and as dense a mesh in the others. Each slab's energy includes a small correction for the truncation of its Ewald sum. The runs have no spin. There is no spin–orbit, zero-point or thermal term. No reconstruction was tried, though some real faces and edges have one.", "definitions": "A vicinal face is a regular staircase of terraces and steps, each one layer high. The step's energy is the face's energy less that of its terraces, for each period or length of step, so it includes the steps' interaction at this spacing. The terraces' part is read from a straight line through the energies of relaxed flat slabs of 3 to 11 layers, whose single points have 1369 k-points, at as many Ti atoms for the area projected on the terrace. That fit, and the mean that gives the terrace's work function, weight the thicker slabs more. The edge can end at different rows of atoms, and 2 such endings are given, from the lowest in PBEsol up. Each is the one that lacks fewest neighbours for its composition, of those in which each of the layer's planes ends in a whole row. Compositions that are off by 1.5 atoms or more in each period weren't tried, nor edges with a singly bonded atom. No edge with partly filled rows or swapped atoms was tried. An edge with more or less N has an energy that depends on the chemical potentials. It's given midway between the limits that the pure elements set at 0 K (with N as N₂ gas), and at each limit, though other compounds may narrow that range. This terrace's planes have each element in turn, and a layer is one of each. Its surface energy is given at the midway potentials too, where its other ending may be the lower. The dipole is the fall in the work function from the flat terrace's, times the face's area for each period of step and the vacuum's permittivity, and is positive with its positive end outward. Each slab was cut from the bulk crystal with a centre of inversion, so that its two faces are alike, and no atom is held. Lengths are in Å, and atoms are listed from the outermost in. Neighbours are those within 2.53 Å as cut. An atom's move and the mean change in its distances to them are from the slab as cut. Its d centre is the mean energy of its filled d states, relative to the Fermi level.", "known_errors": "This method missed our check against 13 measured step energies, some of which are free energies at high temperature. r²SCAN+rVV10's median error was 17% (PBEsol 11%, LDA 14%, RPBE 41%), within our mark of 20%, but only 61% of clearly different pairs came in the right order, where we asked for 80%. Its eight values on Cu, Ag, Pt and Pb were all within 20%, and two on TiN(100) within 31%. On Nb(110) it was five times the measured value, whose surface probably held oxygen. Its dipoles were 28% under the measured one on Cu(111), and 76% under on Pt(111). In PBEsol tests, steps' energies on Cu(111), Cu(100), Ru(0001), Mo(110) and Ir(111) stayed within ±1.5% in slabs 16 to 24 Å thick. Al's were up to 17% higher at 18 Å than at 24 Å with a denser k-mesh and wider smearing, and their dipoles were up to 3.5 times as large, or of the other sign. From 24 to 36 Å, four of Al's then stayed within ±3%, though their dipoles still moved by 10 to 28%. One on Ir(110) varied by ±9% from 18 to 30 Å, one on Pb(100) by ±10% from 18 to 24 Å, and one on Pb(111) by ±13% from 18 to 36 Å. On wide terraces of Cu and Ag, a k-mesh 1.7 times as dense each way moved them by 1 to 3%. Relaxing in each method moved those on Cu, Ru, Mo and TiN(100) by at most 0.5%. None of 13 steps found a lower structure when shaken in a cell twice as long.", "endings": [{"ending": "the first, in which the atom with fewest neighbours is Ti, with 3, and each period has 1 more N atom than the crystal and its terraces would have", "step_energy_meV_per_period": {"r²SCAN+rVV10": -1131, "PBEsol": -963, "RPBE": -1012, "LDA": -1009}, "step_energy_meV_per_ang": {"r²SCAN+rVV10": -218.1, "PBEsol": -186.7, "RPBE": -193.0, "LDA": -197.0}, "step_energy_at_the_Ti-rich_limit_meV_per_period": {"r²SCAN+rVV10": 914, "PBEsol": 981, "RPBE": 522, "LDA": 1169}, "step_energy_at_the_N-rich_limit_meV_per_period": {"r²SCAN+rVV10": -3177, "PBEsol": -2906, "RPBE": -2546, "LDA": -3187}, "changes_in_PBEsol's_energy_per_period_in_numerical_checks": {"a slab about 13 Å thick in place of 18": "-8 meV (1%)", "a k-mesh about 1.25 times as coarse each way": "-1 meV (0%)", "the two flat slabs of the nearest thicknesses in place of the line through all": "+22 meV (2%)"}, "trial_with_spin": "In r²SCAN+rVV10, on the relaxation's k-mesh and begun with 1 μB on each transition-metal atom, the thinner slab kept up to 0.56 μB on an atom, and changed in energy by -212 meV for each period of step, with its terrace and all that lies beneath.", "vicinal_face's_surface_energy_J_per_m2": {"r²SCAN+rVV10": 3.994, "PBEsol": 3.599, "RPBE": 2.87, "LDA": 3.942}, "vicinal_face's_work_function_eV": {"r²SCAN+rVV10": 4.36, "PBEsol": 4.23, "RPBE": 4.04, "LDA": 4.39}, "step_dipole_debye_per_period": {"LDA": 0.818}, "change_in_PBEsol's_dipole_on_the_thinner_slab": "+0.008 debye (1%)", "in_PBEsol": {"missing_neighbours_per_period_beyond_the_terraces'": 0.0, "fall_in_the_step's_energy_by_relaxation_meV_per_period": 630, "slab": {"face": "(7 11 9)", "atoms": {"Ti": 70, "N": 63}, "thickness_in_the_terrace's_layers": 6.8, "cell_ang": [[5.157, 0.0, 0.0], [0.86, 13.618, 0.0], [0.0, 0.0, 30.3]], "upper_face's_atoms_that_lack_neighbours": ["Ti at 3.83 9.79 24.11; 3 neighbours; moved by -0.04 +0.11 -0.21; bonds -7.0%; d centre -2.98 eV", "Ti at 1.23 8.27 23.91; 3 neighbours; moved by -0.06 +0.05 -0.14; bonds -4.8%; d centre -2.63 eV", "Ti at 3.84 6.80 23.70; 3 neighbours; moved by -0.03 +0.04 -0.09; bonds -3.5%; d centre -2.45 eV", "Ti at 1.27 5.32 23.44; 3 neighbours; moved by -0.02 +0.03 -0.09; bonds -3.5%; d centre -2.44 eV", "N at 3.08 11.37 23.35; 4 neighbours; moved by +0.08 +0.01 -0.04; bonds -4.0%", "N at 5.55 9.91 23.18; 5 neighbours; moved by -0.03 +0.01 +0.05; bonds -2.2%", "Ti at 3.86 3.85 23.17; 3 neighbours; moved by -0.01 +0.02 -0.09; bonds -3.5%; d centre -2.43 eV", "Ti at 1.30 2.36 22.89; 3 neighbours; moved by +0.01 +0.00 -0.10; bonds -3.9%; d centre -2.49 eV", "Ti at 3.90 0.91 22.62; 3 neighbours; moved by +0.03 +0.01 -0.11; bonds -4.2%; d centre -2.57 eV", "Ti at 2.24 12.93 22.41; 4 neighbours; moved by +0.09 -0.12 -0.05; bonds -2.4%; d centre -2.94 eV", "Ti at 4.72 11.50 22.13; 5 neighbours; moved by -0.01 -0.09 -0.06; bonds -1.4%; d centre -3.31 eV"]}}}, {"ending": "the second, in which the atom with fewest neighbours is Ti, with 2, and each period has no excess of either element", "step_energy_meV_per_period": {"r²SCAN+rVV10": 697, "PBEsol": 679, "RPBE": 459, "LDA": 768}, "step_energy_meV_per_ang": {"r²SCAN+rVV10": 134.4, "PBEsol": 131.6, "RPBE": 87.5, "LDA": 150.0}, "changes_in_PBEsol's_energy_per_period_in_numerical_checks": {"a slab about 13 Å thick in place of 18": "+4 meV (1%)", "a k-mesh about 1.25 times as coarse each way": "-1 meV (0%)", "the two flat slabs of the nearest thicknesses in place of the line through all": "+35 meV (5%)"}, "trial_with_spin": "In r²SCAN+rVV10, on the relaxation's k-mesh and begun with 1 μB on each transition-metal atom, the thinner slab kept up to 0.62 μB on an atom, and changed in energy by -381 meV for each period of step, with its terrace and all that lies beneath.", "vicinal_face's_surface_energy_J_per_m2": {"r²SCAN+rVV10": 4.406, "PBEsol": 3.973, "RPBE": 3.194, "LDA": 4.353}, "vicinal_face's_work_function_eV": {"r²SCAN+rVV10": 4.27, "PBEsol": 4.14, "RPBE": 3.96, "LDA": 4.3}, "step_dipole_debye_per_period": {"LDA": 0.985}, "change_in_PBEsol's_dipole_on_the_thinner_slab": "+0.004 debye (0%)", "in_PBEsol": {"missing_neighbours_per_period_beyond_the_terraces'": 2.0, "fall_in_the_step's_energy_by_relaxation_meV_per_period": 370, "slab": {"face": "(7 11 9)", "atoms": {"Ti": 71, "N": 62}, "thickness_in_the_terrace's_layers": 6.9, "cell_ang": [[5.157, 0.0, 0.0], [0.86, 13.618, 0.0], [0.0, 0.0, 30.6]], "upper_face's_atoms_that_lack_neighbours": ["Ti at 5.23 10.43 24.41; 2 neighbours; moved by +0.07 +0.01 -0.20; bonds -7.0%; d centre -2.15 eV", "Ti at 2.53 9.00 24.18; 3 neighbours; moved by -0.05 +0.04 -0.15; bonds -4.3%; d centre -2.57 eV", "Ti at 5.15 7.54 23.98; 3 neighbours; moved by -0.01 +0.05 -0.09; bonds -3.1%; d centre -2.42 eV", "Ti at 2.58 6.04 23.73; 3 neighbours; moved by +0.00 +0.02 -0.08; bonds -3.3%; d centre -2.42 eV", "Ti at 5.16 4.58 23.46; 3 neighbours; moved by +0.00 +0.03 -0.08; bonds -3.4%; d centre -2.43 eV", "N at 1.71 10.69 23.45; 5 neighbours; moved by +0.00 +0.06 +0.04; bonds -2.2%", "Ti at 2.58 3.11 23.19; 3 neighbours; moved by +0.00 +0.02 -0.08; bonds -3.6%; d centre -2.45 eV", "Ti at 5.16 1.63 22.92; 3 neighbours; moved by +0.00 +0.00 -0.09; bonds -3.8%; d centre -2.48 eV", "Ti at 2.61 0.16 22.65; 3 neighbours; moved by +0.03 +0.00 -0.09; bonds -3.9%; d centre -2.56 eV", "Ti at 0.89 12.24 22.36; 4 neighbours; moved by +0.03 -0.08 -0.12; bonds -2.6%; d centre -2.91 eV", "Ti at 3.36 10.80 22.17; 5 neighbours; moved by -0.08 -0.05 -0.04; bonds -0.6%; d centre -3.20 eV"]}}}], "terrace's_surface_energy_J_per_m2": {"r²SCAN+rVV10": 4.318, "PBEsol": 3.881, "RPBE": 3.144, "LDA": 4.244}, "terrace's_work_function_eV": {"r²SCAN+rVV10": 4.88, "PBEsol": 4.7, "RPBE": 4.51, "LDA": 4.83}, "crystal's_formation_energy_eV_per_formula_unit": {"r²SCAN+rVV10": -4.09, "PBEsol": -3.89, "RPBE": -3.07, "LDA": -4.36}, "bulk_lattices_ang": {"r²SCAN+rVV10": {"a": 4.235}, "PBEsol": {"a": 4.211}, "RPBE": {"a": 4.28}, "LDA": {"a": 4.181}}, "doubts": ["Some of these results are doubtful; see the notes after them."], "notes_on_the_results": {"doubts": ["Of the first ending: The single points leave forces of up to 0.35 eV/Å in r²SCAN+rVV10, so relaxing further in that method would change the energy more than usual. In r²SCAN+rVV10, spin lowers the thinner slab by 212 meV for each period of step, so that method's values, which are without spin, aren't of its lowest state. The other methods weren't tried with spin.", "Of the second ending: In r²SCAN+rVV10, spin lowers the thinner slab by 381 meV for each period of step, so that method's values, which are without spin, aren't of its lowest state. The other methods weren't tried with spin.", "The energy is negative in r²SCAN+rVV10, PBEsol, RPBE and LDA, by which the unreconstructed terrace may be unstable against forming steps."]}, "run_times": ["r²SCAN+rVV10 fit of a bulk lattice, in VASP, 2 runs (2 atoms): 189 to 1,588 s each on 16 vCPUs (AMD EPYC).", "PBEsol fit of a bulk lattice, in VASP, 2 runs (2 atoms): 48 to 453 s each on 16 vCPUs (AMD EPYC).", "RPBE fit of a bulk lattice, in VASP, 2 runs (2 atoms): 60 to 341 s each on 16 vCPUs (AMD EPYC).", "LDA fit of a bulk lattice, in VASP, 2 runs (2 atoms): 68 to 409 s each on 16 vCPUs (AMD EPYC).", "PBEsol relaxation of a slab, in VASP, which ended unfinished (133 atoms): 7,220 s on 32 vCPUs (AMD EPYC).", "PBEsol relaxation of a slab, in VASP, 4 runs (97 to 133 atoms): 2,586 to 7,152 s each on 32 vCPUs (AMD EPYC).", "r²SCAN+rVV10 single point of a slab, in VASP, 6 runs (97 to 133 atoms): 1,012 to 40,693 s each on 32 vCPUs (AMD EPYC, Intel Xeon).", "PBEsol relaxation of a slab, in VASP, 9 runs (7 to 23 atoms): 96 to 1,592 s each on 16 vCPUs (AMD EPYC).", "r²SCAN+rVV10 single point of a slab, in VASP, 10 runs (7 to 23 atoms): 206 to 3,051 s each on 16 vCPUs (AMD EPYC, Intel Xeon).", "r²SCAN+rVV10 fit of a bond length, in VASP (2 atoms): 509 s on 16 vCPUs (AMD EPYC).", "PBEsol single point of a slab, in VASP, 6 runs (97 to 133 atoms): 6,593 to 17,220 s each on 32 vCPUs (AMD EPYC).", "PBEsol single point of a slab, in VASP, 11 runs (7 to 23 atoms): 97 to 1,315 s each on 16 vCPUs (AMD EPYC, Intel Xeon).", "PBEsol fit of a bond length, in VASP (2 atoms): 61 s on 16 vCPUs (AMD EPYC).", "RPBE single point of a slab, in VASP, 2 runs (133 atoms): 15,914 to 25,215 s each on 32 vCPUs (AMD EPYC).", "RPBE single point of a slab, in VASP, 11 runs (7 to 23 atoms): 135 to 1,173 s each on 16 vCPUs (AMD EPYC).", "RPBE fit of a bond length, in VASP (2 atoms): 78 s on 16 vCPUs (AMD EPYC).", "LDA single point of a slab, in VASP, 2 runs (133 atoms): 15,916 to 20,588 s each on 32 vCPUs (AMD EPYC).", "LDA single point of a slab, in VASP, 12 runs (7 to 23 atoms): 108 to 1,731 s each on 16 vCPUs (AMD EPYC, Intel Xeon).", "LDA fit of a bond length, in VASP (2 atoms): 56 s on 16 vCPUs (AMD EPYC)."]}